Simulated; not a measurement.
{"material": "amorphous As₂₆Ge₆In₆Se₆₂", "family": "selector and phase-change alloys", "design": {"base": "Se", "second": "In", "second_percent": 6, "third": "Ge", "third_percent": 6, "fourth": "As", "fourth_percent": 26}, "nominal_atomic_percent": {"As": 26.0, "Ge": 6.0, "In": 6.0, "Se": 62.0}, "method": "One cell of this glass, which learned potentials quenched from the melt and DFT then relaxed. One cell's values scatter about the glass's. The melts were cooled under a load, which was chosen to bring six trial glasses near their measured densities. So fast a quench leaves more disorder than a real glass has, and the composition may really crystallise or unmix. VASP then calculated the cells in r²SCAN+rVV10 at one k-point, without spin. A cell counts as relaxed if no force is over 0.15 eV/Å. A learned potential proposes how the ions follow a strain or a field, and directions in which it slides are pinned. That can leave one cell's modulus a fifth too high. The moduli are Voigt's averages, an upper bound. Neighbours are counted within 0.4 Å of the sum of their covalent radii but not across four-membered rings, and their means are over the atoms. The mean bond length averages each kind of bond's median. The formation energy is from the elements' crystals and molecules, whose runs had their own cutoff and k-meshes, with no correction. The electrons' responses are plain r²SCAN's. The spectrum is of independent electrons on a finer mesh, with the empty bands raised by HSE06's shift. Tauc's line is fitted where α is 100,000 to 400,000 per cm. The index is at 1550 nm, from that spectrum alone. The index leaves out the defects' absorption, below the Tauc gap or under 0.25 eV in r²SCAN. A nearly gapless cell's index can be a fifth from the others'.", "check_against_measurements": {"summary": "Against measurements on chalcogenide films and glasses, this method's mean error, and its root-mean-square error in a change, were: density 3% low and 4% (32 cases, and 1 with no value); Young's modulus 14% low and 20% (32 cases); index 7% high and 11% (18 cases); dielectric constant κ 4% high and 24% (8 cases, and 2 with no value); Tauc gap 22% low and 29% (27 cases). Over amorphous materials of all sorts, they were 1% high and 2% for 50 bond lengths, and 1% high and 13% for 53 coordination numbers. Between like materials the Tauc gap did no better than predicting no change. There were too few cases to judge dielectric constant κ. No formation energy or thermal conductivity was compared.", "properties": {"density": {"bar": "met", "least_change_taken_as_resolved": "10%"}, "Young's modulus": {"bar": "missed, with an error in a change of 20%, against a bar of 13% and 44% for predicting no change", "least_change_taken_as_resolved": "22%"}, "refractive index": {"bar": "missed, with an error in a change of 11%, against a bar of 3.5% and 22% for predicting no change", "least_change_taken_as_resolved": "13%"}, "mean bond length": {"bar": "missed, with an error in a change of 2.7% among films, against a bar of 2% and 22% for predicting no change", "least_change_taken_as_resolved": "4%"}, "mean coordination number": {"bar": "missed, with an error in a change of 13% (15% among films), against a bar of 10% and 69% for predicting no change", "least_change_taken_as_resolved": "17%"}}, "failed": {"Tauc gap, between like materials": "an error in a change of 29%, against a bar of 9% and 24% for predicting no change"}}, "atoms_in_the_cell": {"As": 26, "Ge": 6, "In": 6, "Se": 62}, "density_g_per_cm3": 4.461, "youngs_modulus_gpa": 14.391, "mean_coordination": 2.58, "mean_bond_length_angstrom": 2.459, "formation_energy_ev_per_atom": -0.134, "refractive_index": 2.73, "tauc_gap_ev": 1.542, "bulk_modulus_gpa": 13.033, "shear_modulus_gpa": 5.468, "hse06_gap_between_levels_at_gamma_ev": 0.454, "failures": ["It gave no response to a field. Its gap in r²SCAN is under 0.25 eV, which is too narrow for a finite field."], "structure_from_the_learned_potential": {"cubic_cell_side_angstrom": 14.268, "positions_angstrom": {"As": [[0.008, 8.388, 8.943], [5.652, 1.327, 11.739], [0.493, 2.718, 2.955], [4.197, 11.581, 7.18], [10.18, 4.684, 0.525], [12.576, 2.389, 12.893], [5.08, 10.284, 5.245], [4.236, 5.515, 9.475], [1.244, 4.231, 11.087], [10.124, 8.899, 12.184], [5.637, 3.187, 2.117], [2.139, 4.026, 1.453], [8.96, 0.35, 10.598], [2.444, 7.204, 6.924], [5.116, 12.26, 13.964], [1.895, 1.507, 9.617], [2.433, 7.938, 11.618], [1.959, 13.668, 5.058], [4.074, 10.292, 12.757], [11.207, 5.59, 12.7], [9.823, 5.921, 7.103], [11.196, 9.677, 0.957], [5.857, 7.139, 2.669], [1.055, 9.769, 2.895], [9.94, 11.468, 8.924], [6.711, 0.125, 1.559]], "Ge": [[0.698, 6.416, 3.714], [13.894, 12.089, 1.071], [5.063, 7.383, 13.906], [12.96, 13.967, 6.618], [9.279, 0.099, 3.218], [7.01, 3.707, 9.161]], "In": [[8.937, 3.14, 5.634], [12.596, 13.15, 10.247], [1.647, 11.588, 9.808], [9.117, 6.581, 3.722], [7.942, 9.181, 6.72], [2.867, 0.142, 1.084]], "Se": [[6.032, 8.922, 12.406], [5.749, 1.217, 3.524], [11.642, 12.003, 0.325], [6.515, 5.983, 8.771], [10.444, 11.608, 6.538], [8.169, 13.036, 8.9], [5.479, 0.522, 9.394], [3.828, 4.46, 3.12], [0.893, 0.553, 6.883], [12.467, 0.97, 4.64], [13.542, 8.329, 3.73], [0.216, 7.137, 11.027], [7.357, 4.855, 4.529], [13.609, 10.805, 10.759], [4.127, 11.116, 10.523], [3.721, 7.884, 9.589], [0.774, 10.082, 0.468], [11.868, 8.391, 9.196], [11.07, 6.278, 2.052], [9.198, 6.654, 11.954], [0.921, 6.079, 1.417], [4.072, 12.228, 1.876], [8.698, 1.556, 1.438], [2.764, 7.239, 4.523], [5.158, 2.499, 8.196], [13.914, 11.655, 3.409], [7.644, 8.645, 2.961], [14.191, 4.192, 13.131], [3.342, 6.08, 12.839], [4.241, 8.585, 1.499], [11.763, 0.539, 8.427], [7.396, 14.022, 12.362], [0.1, 6.674, 7.258], [12.202, 8.511, 13.371], [11.49, 6.098, 8.88], [3.532, 13.59, 12.843], [9.011, 9.6, 14.238], [7.917, 12.556, 2.565], [5.551, 8.18, 6.33], [12.781, 11.57, 6.644], [11.599, 13.795, 3.039], [2.794, 2.448, 11.65], [11.824, 2.915, 0.878], [14.176, 2.902, 9.602], [9.071, 3.078, 8.322], [6.934, 3.415, 11.502], [4.187, 13.698, 5.944], [8.621, 9.479, 9.211], [4.503, 2.139, 0.281], [2.484, 1.426, 3.697], [10.65, 13.561, 11.923], [10.141, 7.985, 5.79], [1.868, 10.97, 7.254], [11.144, 4.551, 5.682], [0.879, 13.917, 10.793], [6.592, 5.915, 0.619], [8.804, 0.599, 5.449], [0.283, 0.012, 0.528], [7.139, 11.439, 5.726], [3.195, 4.953, 7.366], [10.855, 3.46, 11.601], [0.185, 4.312, 4.741]]}}, "structure_relaxed_by_dft": {"cubic_cell_side_angstrom": 14.369, "positions_angstrom": {"As": [[0.009, 8.44, 8.862], [5.59, 1.361, 11.404], [0.624, 2.774, 2.853], [3.986, 11.963, 7.379], [9.907, 4.866, 0.578], [12.139, 2.094, 13.359], [5.041, 10.511, 5.543], [4.217, 5.778, 9.417], [0.765, 4.309, 12.203], [9.98, 8.902, 12.102], [5.869, 2.79, 1.924], [2.413, 3.863, 1.356], [8.961, 0.164, 10.411], [2.339, 7.363, 6.784], [5.457, 11.868, 1.37], [1.661, 1.864, 10.156], [2.52, 8.124, 11.477], [1.727, 13.992, 5.276], [3.944, 10.618, 12.779], [11.056, 5.412, 12.812], [9.956, 6.093, 7.109], [11.406, 9.832, 0.681], [5.982, 7.215, 2.758], [1.131, 9.711, 2.682], [9.854, 11.092, 8.907], [6.851, 13.978, 1.684]], "Ge": [[0.85, 6.415, 3.438], [14.135, 12.156, 1.014], [5.18, 7.74, 13.974], [13.014, 14.188, 6.815], [9.711, 0.126, 3.201], [6.944, 3.841, 8.983]], "In": [[9.022, 3.198, 5.634], [12.614, 13.412, 10.419], [1.472, 11.881, 9.904], [9.605, 6.438, 3.81], [8.133, 9.2, 5.878], [2.908, 0.044, 1.729]], "Se": [[6.07, 9.435, 12.576], [5.983, 0.936, 3.515], [11.904, 12.215, 0.216], [6.491, 6.127, 8.628], [10.43, 11.831, 6.633], [8.037, 12.595, 9.175], [5.773, 0.634, 9.084], [4.191, 4.25, 2.938], [0.844, 0.671, 7.244], [12.829, 1.083, 4.773], [13.692, 8.221, 3.354], [0.643, 6.841, 10.653], [7.591, 4.814, 4.208], [13.565, 10.991, 10.685], [3.965, 11.453, 10.537], [3.924, 8.17, 9.527], [0.8, 10.138, 0.276], [12.002, 8.332, 9.341], [11.227, 6.394, 1.79], [9.102, 6.586, 12.015], [1.447, 6.026, 1.183], [3.582, 12.144, 2.808], [9.11, 1.433, 1.241], [2.835, 7.261, 4.424], [5.168, 2.598, 7.951], [14.156, 11.61, 3.33], [7.952, 8.63, 3.153], [13.631, 3.841, 14.119], [3.637, 6.366, 12.753], [4.333, 8.671, 1.62], [11.727, 0.66, 8.557], [7.332, 14.279, 12.18], [14.308, 7.02, 6.932], [12.182, 8.687, 13.048], [11.535, 6.078, 8.95], [4.58, 12.755, 13.696], [9.161, 9.861, 14.194], [8.516, 12.515, 2.707], [5.567, 8.36, 6.291], [12.764, 11.8, 6.575], [12.053, 14.061, 3.07], [2.592, 2.728, 12.215], [11.145, 2.762, 1.235], [13.987, 3.137, 10.434], [9.081, 3.244, 8.302], [6.676, 3.522, 11.334], [4.037, 13.924, 6.026], [8.324, 9.3, 8.566], [4.581, 1.518, 0.327], [2.513, 1.62, 3.975], [10.51, 13.507, 11.942], [10.58, 8.073, 5.724], [1.732, 11.323, 7.306], [11.213, 4.66, 5.6], [0.778, 14.175, 11.109], [6.744, 6.288, 0.614], [9.167, 0.648, 5.412], [0.63, 14.278, 0.468], [7.039, 11.679, 5.613], [3.039, 5.145, 7.4], [10.545, 3.195, 11.949], [0.14, 4.426, 4.515]]}}, "run_times": ["melt and quench on a learned NEP in LAMMPS, and an anneal on PET-MAD-S 1.6, 6 runs (100 atoms): 750 to 812 s each on 4 vCPUs (Intel Xeon).", "r²SCAN+rVV10 relaxation in VASP, 6 runs (100 atoms): 563 to 3,351 s each on 16 vCPUs (AMD EPYC, Intel Xeon).", "r²SCAN response to a field in VASP, 2 runs (100 atoms): 2,468 to 2,662 s each on 16 vCPUs (AMD EPYC, Intel Xeon).", "r²SCAN+rVV10 force constants in VASP, 2 runs (100 atoms): 611 to 678 s each on 16 vCPUs (AMD EPYC).", "r²SCAN+rVV10 elastic constants in VASP, 6 runs (100 atoms): 860 to 1,310 s each on 16 vCPUs (AMD EPYC, Intel Xeon).", "HSE06 levels in VASP, 4 runs (100 atoms): 221 to 290 s each on 16 vCPUs (AMD EPYC).", "r²SCAN optical spectrum in VASP, 4 runs (100 atoms): 535 to 1,130 s each on 16 vCPUs (AMD EPYC, Intel Xeon).", "r²SCAN response to a field in VASP, with no result, 2 runs: 101 to 204 s each on 16 vCPUs (AMD EPYC)."]}